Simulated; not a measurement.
{"formula": "Ta2Ru3Sn", "space_group": "Pmmm", "property": "relaxed structure and formation energy", "method": {"name": "r²SCAN", "program": "dft", "known_error": "On alloys and other crystals with few anions or none in our tests, it missed measured formation enthalpies by 0.05 eV per atom and volumes by 1.5% on average. Its competing phases and elements may have used any of our builds. Put on one zero, their energies agreed within 0.13 meV per atom in nine of ten, but about one magnetic run in fifty ended in another state."}, "notes": ["A learned potential took the relaxation's first steps, and DFT finished it. No distortion of lower symmetry was looked for, except any that an order of spins or orbitals brings, so the crystal may be unstable against one.", "The hull is built from a list of measured and predicted phases of these elements, in the same method. Most of those were relaxed by a learned potential and then loosely by DFT, which in a few left the potential's cell as it was.", "In our tests the cohesive energies of 22 transition metals missed by 0.4 eV per atom on average, and a compound carries its elements' errors in proportion.", "The states at the Fermi level are averaged over about 0.1 eV.", "A label such as Ru1 counts that element's sites, in the structure's order.", "The formation energy is relative to bcc Ta, hcp Ru and grey Sn.", "Our list of phases has no other structure of this formula, so none was compared.", "r²SCAN puts grey tin, the reference for Sn, about 0.1 eV per atom too far below white tin, the metal (against the real difference in Mehl et al., arXiv:2010.07168). So a metal's formation energy can be about 0.1 eV too high for each Sn atom, as our fit to measured intermetallics also finds, with a wide scatter. That changes its energy above the hull only where elemental Sn is a competing phase."], "values": {"formation_energy_eV_per_atom": -0.302, "energy_above_hull_meV_per_atom": 95, "cohesive_energy_eV_per_atom": 6.65, "band_gap_eV": 0.0, "states_at_fermi_level_per_eV_per_atom": 0.65, "unenhanced_sommerfeld_coefficient_mJ_per_K2_per_mol_of_atoms": 1.53, "density_g_per_cm3": 13.58, "volume_Å3_per_atom": 15.98, "magnetic_order": "none", "formation_energy_with_spin_orbit_eV_per_atom": -0.306, "band_gap_with_spin_orbit_eV": 0.0, "states_at_fermi_level_with_spin_orbit_per_eV_per_atom": 0.66, "dimensions_of_bonding": 3, "is_polar": false, "nearest_neighbours_Å": {"Ta–Ru": 2.72, "Ru–Sn": 2.79}, "neighbours": {"Ta": "8 Ru (4 at 2.72 and 4 at 2.76 Å), 5 Ta (2 at 3.05, 1 at 3.07 and 2 at 3.42 Å) and 1 Sn at 3.06 Å", "Ru1": "8 Ta at 2.76 Å and 4 Ru (2 at 3.00 and 2 at 3.05 Å)", "Ru2": "4 Ta at 2.72 Å, 4 Sn at 2.79 Å and 4 Ru (1 at 3.00, 2 at 3.05 and 1 at 3.17 Å)", "Sn": "8 Ru at 2.79 Å, 2 Sn at 3.05 Å and 2 Ta at 3.06 Å"}, "lowest_mixture_of_other_formulas": [{"formula": "Ta2Ru3Sn2", "space_group": "R3m", "share_of_atoms": 0.583, "formation_energy_eV_per_atom": -0.39, "structure_is_from": "OQMD"}, {"formula": "Ta3Ru5", "space_group": "Pbam", "share_of_atoms": 0.333, "formation_energy_eV_per_atom": -0.401, "structure_is_by_analogy": true}, {"formula": "TaRu", "space_group": "P2/m", "share_of_atoms": 0.083, "formation_energy_eV_per_atom": -0.429, "structure_is_from": "our own calculations"}], "energy_above_that_mixture_meV_per_atom": 95}, "structure": {"cell": {"a": 3.05, "b": 3.422, "c": 9.184}, "sites": [["Ta", "2q", 0, 0, 0.1671], ["Ru", "1f", 0.5, 0.5, 0], ["Ru", "2t", 0.5, 0.5, 0.3272], ["Sn", "1c", 0, 0, 0.5]], "relaxed_in": "r²SCAN", "before_relaxation": {"source": "a calculated one from the Alexandria database", "space_group": "P4/mmm", "cell": {"a": 3.229, "c": 9.37}, "sites": [["Ta", "2g", 0, 0, 0.1621], ["Ru", "1c", 0.5, 0.5, 0], ["Ru", "2h", 0.5, 0.5, 0.327], ["Sn", "1b", 0, 0, 0.5]]}}, "notes_on_the_results": {"notes": ["The values with spin–orbit coupling rest on a further run, with no atom moved. All the others leave it out. The coupling's change in the states at the Fermi level is only rough, above all near a band's edge, since its tetrahedra aren't corrected for the bands' curvature.", "The crystal's relaxation began in space group P4/mmm with 6 atoms in the primitive cell, and didn't keep that symmetry.", "No lower state came from starting with parallel or opposed spins. The first, coarse run had moments, which died in the relaxation."]}, "run_times": {"relaxation_and_ground_state": ["The learned potential PET-MAD, first guess at the structure, which DFT may not use (6 atoms): 11 s on 4 vCPUs (AMD EPYC).", "r²SCAN single point, 18 runs: from 7 s (6 atoms, 324 k-points, light settings) to 56 s (12 atoms, 200 k-points, spin-polarised, light settings) on 4 vCPUs, summing to 7.0 min.", "r²SCAN single point (24 atoms, 96 k-points, spin-polarised, light settings): 36 s on 16 vCPUs (AMD EPYC).", "r²SCAN relaxation, 9 runs: from 6 s (6 atoms, 968 k-points, 4 steps) to 40 s (12 atoms, 192 k-points, spin-polarised, 10 steps) on 16 vCPUs, summing to 3.1 min.", "r²SCAN relaxation (6 atoms, 384 k-points, 6 steps): 16 s on 4 vCPUs (Intel Xeon).", "r²SCAN single point, 2 runs (12 atoms, spin-polarised, light settings): 45 s (200 k-points) and 52 s (192 k-points) on 4 vCPUs (AMD EPYC).", "r²SCAN single point, 17 runs: from 6 s (6 atoms, 360 k-points, light settings) to 86 s (12 atoms, 480 k-points) on 4 vCPUs (Intel Xeon), summing to 6.1 min.", "r²SCAN relaxation, 4 runs: from 22 s (6 atoms, 968 k-points, 5 steps) to 83 s (6 atoms, 378 k-points, spin-polarised, 4 steps) on 4 vCPUs (Intel Xeon), summing to 3.6 min.", "r²SCAN single point with band energies (6 atoms, 432 k-points, bands at 390 k-points): 25 s on 4 vCPUs (Intel Xeon).", "r²SCAN single point with density of states (6 atoms, 200 k-points, 1,600-point k-mesh for the density of states): 33 s on 4 vCPUs (Intel Xeon).", "r²SCAN+SOC single point with density of states (6 atoms, 200 k-points, 1,600-point k-mesh for the density of states): 1.9 min on 4 vCPUs (Intel Xeon).", "Together these used 2.4 vCPU-hours."]}}